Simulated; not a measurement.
{"formula": "ZrFe6P4", "space_group": "P-6m2", "property": "electron–phonon coupling and superconductivity", "method": {"name": "An attempt at harmonic phonons and their coupling to the electrons by linear response in r²SCAN, without spin–orbit coupling, and then at the isotropic Eliashberg equations, with an assumed μ* of 0.13, the conventional value (arXiv:cond-mat/9604124), which we take at the phonons' root mean square energy", "program": "dft", "known_error": "In our tests on 39 superconductors it gave 0.3 to 5.5 times the measured transition temperature, and typically 1.3 times, on 20 its λ was typically 1.5 times the value inferred from experiment, and a few metals that hardly superconduct, or don't, got transitions of up to 12 K."}, "notes": ["The remaining notes are on the crystal's structure and ground state.", "r²SCAN puts the magnetic metals Cr, Fe and Co too low in energy beside many of their compounds, so one that has been made can seem unstable, most of all where that element is among its competing phases.", "r²SCAN can give a metal moments that are too large, or that the real one lacks, and can choose the wrong order."], "caution": "Some of these results are doubtful; see the notes after them.", "values": {"electron_phonon_coupling_lambda": null, "superconducting_temperature_K": null}, "structure": {"cell": {"a": 6.533, "c": 3.547}, "sites": [["Zr", "1a", 0, 0, 0], ["Fe", "3j", 0.5407, 0.4593, 0], ["Fe", "3k", 0.2025, 0.7975, 0.5], ["P", "1c", "1/3", "2/3", 0], ["P", "3k", 0.8171, 0.1829, 0.5]], "relaxed_in": "r²SCAN", "starting_structure": "a guess, made by putting other elements into another crystal's structure, and relaxing or resizing it with learned potentials"}, "ground_state": {"method": "r²SCAN", "program": "dft", "energy_above_hull_meV_per_atom": 45, "magnetic_order": "antiferromagnetic"}, "notes_on_the_results": {"notes": ["No value is given. The ground state has moments, which a run in PBEsol didn't keep, and this calculation is of the crystal without them.", "The run's numbers follow all the same. They may be far off.", "The DFT code relaxed the crystal again in r²SCAN, where its volume is 5.7% smaller. Linear response gave its harmonic phonons and their coupling to the electrons, on a mesh that stands for a supercell 13 Å wide. The electrons' smearing of 0.4 eV, with which the phonons were calculated, can hide a weak charge-density wave. For the sums over the Fermi surface, the phonons and their coupling were interpolated onto a much denser mesh.", "Coupling: λ = 0.20, with 0.37 states per eV per atom at r²SCAN's Fermi level. The phonons that couple have a logarithmic mean of 28.5 meV and a root mean square of 33.1 meV, so λ⟨ω²⟩ = 219 meV². That product goes inversely as the mass of the atoms that move, so it weighs light atoms most, and compares the strength of scattering only between crystals of like masses. The highest phonon is 58.0 meV.", "Phonons under 29.8 meV give half of λ. By wavevector, the 41% of the zone that couples most strongly gives half. The three lowest of the 33 branches give 14%. By the atoms that move, Zr gives 0.03, Fe gives 0.12 and P gives 0.05.", "Transition: the isotropic Eliashberg equations give none down to 0.1 K with an assumed repulsion of μ* = 0.13, or even 0.10.", "The coupling makes the electrons 1 + λ = 1.20 times as heavy, and with that their heat capacity over the temperature is γ = 11.56 mJ/(mol K²) per formula unit. The bands alone give a plasma energy of E = 2.2 eV and a Fermi speed of v = 0.24 × 10⁶ m/s, in the mean over directions. With no isotropic transition, no gap, penetration depth or coherence length is given.", "With an eighth of the points on the mesh for the Fermi surface, λ comes out 1% lower. The full mesh's density of states is within 3% of the converged one. The phonons' own mesh wasn't refined.", "The remaining notes are on the crystal's structure and ground state.", "In its magnetic order, a distortion shifts atoms by up to 0.03 Å, which is averaged out in the structure that is given."]}, "run_times": {"this_property": ["r²SCAN single point, 2 runs (11 atoms): 11 s (112 k-points) and 33 s (896 k-points) on 4 vCPUs (Intel Xeon).", "r²SCAN relaxation (11 atoms, 396 k-points, 7 steps): 17 s on 16 vCPUs (Intel Xeon).", "r²SCAN DFPT electron–phonon coupling with its ground state, Boltzmann resistivity and Eliashberg equations (11 atoms, 432 k-points, 16-point q-mesh, 5,488-point fine k- and q-mesh): 16 min on 60 vCPUs (Intel Xeon).", "Together these used 16 vCPU-hours."]}}